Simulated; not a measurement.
{"formula": "CsTl2UCl6", "space_group": "R3", "property": "effective masses", "method": {"name": "r²SCAN+U without spin–orbit coupling or phonons, as the bare bands' conductivity masses, averaged over each edge's carriers at 300 K", "program": "The DFT code and BoltzTraP2 26.3.1"}, "notes": ["A carrier's mass is the harmonic mean over directions.", "The distance to the next band is the least at one k-point, among the states within 0.1 eV of the edge.", "A density-of-states mass is that of one band with both spins which would hold as many carriers.", "The moments are held in their order, which a real crystal may have lost at 300 K. Another order, even of nearly the same energy, can halve or double a heavy mass.", "Values are capped at 50 mₑ. A heavier mass is only rough, and the interpolation's noise can make it far too light.", "These masses can depend strongly on the U, and with the same U two codes differed by a quarter in one of our tests. Real carriers in such a crystal may hop as small polarons, which are left out.", "In reality an actinide's 5f bands are much changed by spin–orbit coupling and by correlation, which are left out, so the figures for any edge that is made of them are only a rough guide.", "Coordinates of k are in the reciprocal axes of the conventional cell.", "The remaining notes are on the crystal's structure and ground state.", "The ground state's moments on uranium are the spins alone, without the orbital moments that spin–orbit coupling brings. The real moments on uranium, and their order, may be quite different, or they may vanish.", "In our tests on UO₂, CeO₂ and CeF₃, the gap in r²SCAN+U was about 1 to 3 eV too narrow (against the measured gaps in Chen and Kaltsoyannis, J. Phys. Chem. C 126, 11426, 2022; Lukens et al., Chemical Science, 2023; and Itoh et al., Journal of Luminescence, 2009).", "With spin–orbit coupling a gap in r²SCAN+U is usually too narrow, so it needn't be nearer the real one than the gap without.", "r²SCAN+U can choose the wrong magnetic order, or give one to a crystal that really has none."], "caution": "Some of these results are doubtful; see the notes after them.", "structure": {"cell": {"a": 8.047, "c": 20.438}, "sites": [["Cs", "3a", 0, 0, 0], ["Tl", "3a", 0, 0, 0.2083], ["Tl", "3a", 0, 0, 0.7233], ["U", "3a", 0, 0, 0.5165], ["Cl", "9b", 0.0544, 0.3552, 0.114], ["Cl", "9b", 0.0844, 0.6944, 0.2719]], "relaxed_in": "r²SCAN+U (U = 1 eV on uranium)", "starting_structure": "a calculated one from the Alexandria database"}, "values": {"electron_mass_mₑ": 1.6, "electron_masses_by_direction_mₑ": {"in the ab plane": 1.9, "along c": 1.3}, "electron_density_of_states_mass_mₑ": 2.9, "effective_density_of_conduction_states_at_300_K_per_cm3": 1.3e+20, "conduction_bottom_at": "zone-boundary point k = (0, 0.5, 1)", "distance_to_the_next_conduction_band_of_its_spin_eV": 0.09, "distance_to_the_conduction_bottom_of_the_other_spin_eV": 0.04, "hole_mass_mₑ": "over 50", "hole_masses_by_direction_mₑ": {"in the ab plane": "over 50", "along c": "over 50"}, "hole_density_of_states_mass_mₑ": 24, "effective_density_of_valence_states_at_300_K_per_cm3": 2.9e+21, "valence_top_at": "Γ", "distance_to_the_next_valence_band_of_its_spin_eV": 0.0, "distance_to_the_valence_top_of_the_other_spin_eV": 2.44}, "ground_state": {"method": "r²SCAN+U", "program": "dft", "energy_above_hull_meV_per_atom": 43, "magnetic_order": "ferromagnetic", "kind_of_order_is_decided_in_this_method": false}, "notes_on_the_results": {"notes": ["Holes, whose edge lies at Γ: 260 mₑ in the ab plane and 400 along c, with a harmonic mean of 290. Their density-of-states mass, that of one band with both spins which would hold as many carriers as all their valleys do, is 23.9 mₑ. At the edge's own wavevector, the next band of its spin lies 0.02 eV lower. Among the states within 0.1 eV of the edge, that vertical distance falls to zero. The other spin's edge lies about 2.44 eV lower.", "The remaining notes are on the crystal's structure and ground state.", "The magnetic order is undecided, since the lowest states are too close to rank with confidence. The spins lie 8.0 Å or more apart and hardly couple, so they would be paramagnetic at all but the lowest temperatures."], "on_the_method": {"known_error": "We have no test on magnets or on bands as narrow as its holes', whose masses depend strongly on the functional and the U, and whose real carriers often hop as small polarons."}}, "run_times": {"this_property": ["r²SCAN+U single point with band energies, 7 runs (10 atoms, 128 k-points, spin-polarised): from 41 s (bands at 14 k-points) to 3.5 min (bands at 320 k-points) on 16 vCPUs, summing to 12 min.", "BoltzTraP2, band interpolation and Boltzmann transport (10 atoms, 12 bands, 459 irreducible k-points): 13 s on 4 vCPUs (AMD EPYC).", "Together these used 3.1 vCPU-hours."]}}